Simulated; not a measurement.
{"formula": "Mg2ZrSn", "space_group": "P4/mmm", "property": "Mössbauer parameters", "of": {"nucleus": "119Sn"}, "method": {"name": "r²SCAN", "program": "dft", "known_error": "In our tests its isomer shifts missed 27 measured ones by 0.12 mm/s on average, and its splittings were typically a quarter off, and too large for tin(II)."}, "notes": ["The parameters are for atoms at rest. Velocities are for the γ ray of 23.87 keV. The splitting has the sign of eQVzz, for the excited level's tabulated quadrupole moment Q of −132 mb (Stone, IAEA, INDC(NDS)-0833, 2021).", "The hyperfine field rests on the calculated magnetic order, leaves out its orbital and dipolar parts, and isn't given as a value. At Sb in Pd₂MnSb it was 15% too large (Phys. Rev. C 13, OSTI 7362589).", "The isomer shift is against CaSnO₃ or SnO₂, from the density at the nucleus by a straight line that is fitted to the measured shifts of 27 sites. How well it ranks similar crystals hasn't been tested.", "Spin–orbit coupling is left out, which can move the gradients at and beside Sn. In our tests it moved some heavy elements' by next to nothing, and Bi's in Bi₂Se₃ by over half.", "The gradients are those of the magnetic state, whose order, uneven filling of the orbitals or slight distortion can give a site a gradient or an asymmetry that the structure's symmetry forbids."], "caution": "The crystal's structure or ground state is in some doubt; see the notes after the results.", "values": {"sites": {"Sn": {"isomer_shift_mm_per_s": 1.69, "quadrupole_splitting_mm_per_s": -1.2, "Vzz_1e21_V_per_m2": 14.5, "asymmetry": 0.01, "Vzz_axis": "along c", "contact_hyperfine_field_T": null}}}, "structure": {"cell": {"a": 4.339, "c": 4.51}, "sites": [["Mg", "2e", 0, 0.5, 0.5], ["Zr", "1a", 0, 0, 0], ["Sn", "1c", 0.5, 0.5, 0]], "relaxed_in": "r²SCAN", "starting_structure": "a calculated one from the Alexandria database"}, "ground_state": {"method": "r²SCAN", "program": "dft", "energy_above_hull_meV_per_atom": 18, "magnetic_order": "antiferromagnetic", "kind_of_order_is_decided_in_this_method": false}, "notes_on_the_results": {"notes": ["At Sn the calculation gives a contact hyperfine field of zero.", "By Löwdin's projections, Sn's valence shell holds 1.53 s and 3.71 p electrons, of which the p orbital along the axis of Vzz holds 1.23 electrons, and the two across it 1.24 each on average. These counts move charge from anions to cations, so they compare only between sites with like neighbours, and to about 0.03 electron. In our tests an imbalance of under 0.2 electron followed the gradient poorly. In a few test crystals an s electron was worth about +3.6 mm/s of shift, and a p electron −0.4.", "The remaining notes are on the crystal's structure and ground state.", "The magnetic order is undecided, since the lowest states are too close to rank with confidence. Only some starts reach its moments, and DFT often gives such a metal moments that the real one lacks, so this one's may not be real."]}, "run_times": {"this_property": ["r²SCAN single point with electric field gradients, 2 runs (8 atoms, spin-polarised): 38 s (2,352 k-points) and 39 s (1,100 k-points) on 16 vCPUs (AMD EPYC).", "r²SCAN single point (8 atoms, 1,458 k-points, spin-polarised): 57 s on 16 vCPUs (AMD EPYC).", "Together these used 36 vCPU-minutes."]}}